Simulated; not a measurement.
{"formula": "Gd10S19", "space_group": "P4_2/n", "property": "band gap", "method": {"name": "HSE06, without phonons or spin–orbit coupling", "program": "dft", "known_error": "In our tests on 150 semiconductors to which it gave 1 to 4 eV, HSE06 missed the measured gap by 0.3 eV on average, and was up to about 1 eV too narrow in ionic ones."}, "notes": ["HSE06 with spin–orbit coupling isn't set up here for magnets.", "The remaining notes are on the crystal's structure and ground state.", "r²SCAN can choose the wrong magnetic order, or give one to a crystal that really has none."], "caution": "The crystal's structure or ground state is in some doubt; see the notes after the results.", "structure": {"origin_choice": 2, "cell": {"a": 8.756, "c": 15.886}, "sites": [["Gd", "4e", 0.75, 0.25, 0.1148], ["Gd", "8g", 0.0411, 0.1517, 0.3781], ["Gd", "8g", 0.0548, 0.1456, 0.8969], ["S", "2a", 0.25, 0.25, 0.25], ["S", "4e", 0.75, 0.25, 0.4349], ["S", "8g", 0.0293, 0.6953, 0.2505], ["S", "8g", 0.0484, 0.1516, 0.0729], ["S", "8g", 0.0538, 0.1487, 0.5619], ["S", "8g", 0.0744, 0.6138, 0.7499]], "relaxed_in": "r²SCAN", "starting_structure": "a calculated one from the Materials Project"}, "values": {"band_gap_eV": 1.24, "gap_type": "direct", "valence_top_at": "Γ", "conduction_bottom_at": "Γ", "least_direct_gap_eV": 1.24, "band_gap_with_spin_orbit_eV": null}, "ground_state": {"method": "r²SCAN", "program": "dft", "energy_above_hull_meV_per_atom": 0, "band_gap_eV": 0.83, "magnetic_order": "antiferromagnetic", "kind_of_order_is_decided_in_this_method": false}, "notes_on_the_results": {"notes": ["The remaining notes are on the crystal's structure and ground state.", "The magnetic order is undecided, since the lowest states are too close to rank with confidence.", "The gap depends on the order: in r²SCAN and on the same k-points, another state, with a net moment of 14.0 μB per formula unit, has a gap that is 0.07 eV narrower."]}, "run_times": {"this_property": ["HSE06 single point (58 atoms, 4 k-points, spin-polarised): 43 s on 32 vCPUs (AMD EPYC).", "PBEsol+U single point, 2 runs (58 atoms, 4 k-points, spin-polarised): 37 to 59 s each on 4 vCPUs.", "PBEsol+U search for the lowest filling of the orbitals (58 atoms, 4 k-points, spin-polarised, light settings): 83 s on 4 vCPUs (Intel Xeon 6975P-C).", "HSE06 single point (58 atoms, 4 k-points, spin-polarised): 17 min on 32 vCPUs (AMD EPYC).", "Together these used 9.5 vCPU-hours."]}}